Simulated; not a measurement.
{"formula": "Cs2NbV3F12", "space_group": "R-3m", "property": "relaxed structure and formation energy", "method": {"name": "r²SCAN+U (U = 1 eV on V)", "program": "dft", "known_error": "On oxides and halides with a U in our tests, it missed measured formation enthalpies by 0.03 eV per atom and volumes by 1% on average. Its competing phases and elements may have used any of our builds. Put on one zero, their energies agreed within 0.13 meV per atom in nine of ten, but about one magnetic run in fifty ended in another state."}, "notes": ["A learned potential took the relaxation's first steps, and DFT finished it. No distortion of lower symmetry was looked for, except any that an order of spins or orbitals brings, so the crystal may be unstable against one.", "The hull is built from a list of measured and predicted phases of these elements, in the same method. Most of those were relaxed by a learned potential and then loosely by DFT, which in a few left the potential's cell as it was.", "The energies of the metals with a U, and of O₂, F₂ and Cl₂, each have a shift that is fitted to measured formation enthalpies.", "In our tests on fluorides of Cr and Co, the method favoured the metal's higher valence by about 0.2 eV per metal atom, which bears on the energy above the hull.", "A label such as F1 counts that element's sites, in the structure's order.", "The formation energy is relative to bcc Cs, bcc Nb, V's fitted energy and F₂'s fitted energy.", "Our list of phases has no other structure of this formula, so none was compared.", "r²SCAN+U can choose the wrong magnetic order, or give one to a crystal that really has none."], "caution": "Some of these results are doubtful; see the notes after them.", "values": {"formation_energy_eV_per_atom": -3.125, "energy_above_hull_meV_per_atom": 37, "band_gap_eV": 0.06, "gap_is_direct": false, "least_direct_gap_eV": 0.08, "density_g_per_cm3": 4.05, "volume_Å3_per_atom": 16.85, "magnetic_order": "ferromagnetic", "kind_of_order_is_decided_in_this_method": true, "net_moment_μB_per_formula_unit": 10.0, "dimensions_of_bonding": 3, "is_polar": false, "nearest_neighbours_Å": {"Nb–F": 2.03, "V–F": 2.03, "Cs–F": 3.13}, "neighbours": {"Cs": "9 F (3 at 3.13, 3 at 3.34 and 3 at 3.56 Å) [6 more F at 3.81 Å]", "Nb": "6 F at 2.03 Å [NbF₆ octahedron, angles 84 to 96°]", "V": "6 F (4 at 2.03 and 2 at 2.06 Å) [VF₆ octahedron, angles 85 to 95°]", "F1": "1 Nb at 2.03 Å, 1 V at 2.06 Å (Nb–F–V 133°) and 1 Cs at 3.34 Å", "F2": "2 V at 2.03 Å (138° apart) and 2 Cs at 3.13 and 3.56 Å"}, "shortest_distances_of_other_pairs_Å": {"Nb–V": 3.76, "V–V": 3.79}, "lowest_mixture_of_other_formulas": [{"formula": "CsV2F6", "space_group": "Fd-3m", "share_of_atoms": 0.75, "formation_energy_eV_per_atom": -3.189, "structure_is_from": "our own calculations"}, {"formula": "Cs2Nb3F9", "space_group": "C2/m", "share_of_atoms": 0.177, "formation_energy_eV_per_atom": -3.051, "structure_is_from": "Alexandria"}, {"formula": "Nb2F5", "space_group": "Im-3m", "share_of_atoms": 0.053, "formation_energy_eV_per_atom": -3.037, "structure_is_from": "the Materials Project"}, {"formula": "CsNbF6", "space_group": "R-3", "share_of_atoms": 0.02, "formation_energy_eV_per_atom": -3.444, "structure_is_from": "the Materials Project"}], "energy_above_that_mixture_meV_per_atom": 37}, "structure": {"cell": {"a": 7.573, "c": 18.319}, "sites": [["Cs", "6c", 0, 0, 0.3891], ["Nb", "3a", 0, 0, 0], ["V", "9d", 0.5, 0, 0.5], ["F", "18h", 0.1329, 0.8671, 0.9429], ["F", "18h", 0.1321, 0.8679, 0.1859]], "relaxed_in": "r²SCAN+U (U = 1 eV on V)", "before_relaxation": {"source": "a calculated one from the Alexandria database", "space_group": "R-3m", "cell": {"a": 7.721, "c": 18.729}, "sites": [["Cs", "6c", 0, 0, 0.3901], ["Nb", "3a", 0, 0, 0], ["V", "9d", 0.5, 0, 0.5], ["F", "18h", 0.131, 0.869, 0.9429], ["F", "18h", 0.1322, 0.8678, 0.1875]]}}, "notes_on_the_results": {"notes": ["Through its 6 F, Nb shares corners with 6 V. Through its 6 F, V shares corners with 2 Nb and 4 V (V–F–V 138°). That count leaves out Cs.", "The Nb ions lie on a symmetry axis and, by a rough count from the net moment, may have their d level partly filled, and no run started from a Jahn–Teller distortion that alternates from ion to ion. So r²SCAN+U could have missed a gap that needs such a distortion, or an order of the orbitals or charges.", "Occupations of the d shells' natural orbitals, out of 1 for each spin, with U = 1 eV on V: V, majority 0.99, 0.98, 0.83, 0.14, 0.12 and minority 0.12, 0.10, 0.04 × 3.", "The electrons with a U may settle in several states, and this is the lowest that a search found in this cell.", "The band gap is indirect, from the zone-boundary point k = (0, 0, 1.5) to the zone-boundary point k = (0, 0.5, 1). Both edges of the gap belong to the majority spin. The least direct gap within one spin lies at the zone-boundary point k = (0, 0.5, 1). Here k is in the reciprocal axes of the conventional cell.", "The crystal has moments on Nb, which has no U, and in our tests on such compounds so narrow a gap in r²SCAN+U was typically a seventh of HSE06's."]}, "run_times": {"relaxation_and_ground_state": ["The learned potential PET-OMat, first guess at the structure, which DFT may not use (18 atoms): 9 s on 4 vCPUs (AMD EPYC).", "r²SCAN+U single point, 7 runs (18 atoms): from 15 s (16 k-points, spin-polarised, light settings) to 34 s (98 k-points, spin-polarised, light settings) on 4 vCPUs (Intel Xeon), summing to 2.8 min.", "r²SCAN+U single point, 11 runs (spin-polarised): from 5 s (18 atoms, 128 k-points) to 6.6 min (36 atoms, 200 k-points) on 16 vCPUs, summing to 13 min.", "r²SCAN+U search for the lowest filling of the orbitals, 2 runs (18 atoms, 2×2×2 k-mesh, spin-polarised, light settings): 22 s to 4.6 min each on 4 vCPUs (Intel Xeon).", "r²SCAN+U relaxation, 3 runs (spin-polarised): from 19 s (18 atoms, 4×4×4 k-mesh, 6 steps) to 3.9 min (36 atoms, 64 k-points, 8 steps) on 16 vCPUs (Intel Xeon), summing to 4.6 min.", "r²SCAN+U single point with band energies, 4 runs (18 atoms, 400 k-points, spin-polarised): from 18 s (bands at 102 k-points) to 44 s (bands at 37 k-points) on 16 vCPUs, summing to 2.0 min.", "Together these used 5.7 vCPU-hours."]}}